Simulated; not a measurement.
{"formula": "Ba2RhPtIn6", "space_group": "Immm", "property": "optical response and colour of a metal", "method": {"name": "r²SCAN", "program": "dft", "known_error": "In our tests on 21 metals, its reflectance near 633 nm missed the measured one by 4 percentage points in the median, but by 19 to 28 in copper, TiN and AuAl₂, and in an earlier test by 38 in VN."}, "notes": ["The spectrum is that of independent particles, without local fields or spin–orbit coupling. The free electrons' damping isn't calculated, but taken as 0.1 eV. The transitions between bands are smeared by 0.1 eV, and their lifetimes, which would smooth peaks and dips, are left out.", "A reflectance is a flat surface's at normal incidence, and the colour is that of its mirror reflection in daylight. They and ε are means over polarisations. The film is free-standing and has that mean ε, and the sunlight is AM1.5G. The sphere is far smaller than the wavelength, and a value for a range is a mean over photon energy.", "The lowest plasmon is taken as the first energy at which ε₁ rises through zero with an ε₂ under 2, or under 5 if that zero is sharp. The strongest peak of energy loss can lie far higher. Over 8 eV ε₁ often grazes zero, so the plasmon can be many eV wide, and another zero could have counted. Its energy hasn't been tested against measurement."], "structure": {"cell": {"a": 7.371, "b": 7.406, "c": 10.346}, "sites": [["Ba", "4i", 0, 0, 0.2918], ["Rh", "2b", 0, 0.5, 0.5], ["Pt", "2d", 0.5, 0, 0.5], ["In", "4j", 0.5, 0, 0.2478], ["In", "8n", 0.217, 0.2131, 0]], "relaxed_in": "r²SCAN", "starting_structure": "a calculated one from the Alexandria database"}, "values": {"unscreened_plasma_energy_of_free_electrons_eV": 2.5, "polarisation_of_plasmon_and_onset": "none, as they are those of the mean ε", "lowest_plasmon_eV": 10.72, "interband_onset_eV": null, "reflectance_percent": {"450 nm": 56, "550 nm": 59, "633 nm": 58, "650 nm": 58}, "permittivity_at_633_nm": {"ε1": -0.72, "ε2": 26}, "interband_ε2": {"0.5 eV": 23, "0.75 eV": 27, "1 eV": 31, "1.25 eV": 34, "1.5 eV": 31, "2 eV": 25, "3 eV": 11, "5 eV": 4.3}, "plasmonic_quality_−ε1/ε2_at_633_nm": 0.03, "colour_CIELAB": {"L*": 81, "a*": -2, "b*": 2, "C*": 3}, "sunlight_absorbed_by_an_opaque_piece_percent": 43, "daylight_through_a_10_nm_film_percent": 20, "width_of_hyperbolic_range_eV": 0.0, "absorption_of_a_small_sphere_in_water_um2_per_um3": {"400 to 700 nm": 16, "700 to 1350 nm": 4.0}, "mean_interband_ε2_from_800_to_2500_nm": 30}, "ground_state": {"method": "r²SCAN", "program": "dft", "energy_above_hull_meV_per_atom": 123, "magnetic_order": "none"}, "notes_on_the_results": {"notes": ["The free electrons' plasma energy is 2.50 eV (2.6 along a, 2.5 along b and 2.5 along c). The mean ε₁ first rises through zero at 0.39 eV, but with an ε₂ of 34 that is too damped to count as a plasmon. The lowest zero that is sharp, or has little loss, is the plasmon at 10.72 eV.", "Up to 8 eV, the mean ε₂ of the transitions between bands has a local peak of 35 at 1.3 eV. It is already over 1 at 0.3 eV, the lowest energy that is looked at, so no onset is given. A clear window, in which it stays under 1 just above the plasmon, is looked for only where the plasmon lies under 5 eV.", "At 633 nm, by axis, ε is −1.6 + 27i along a, −0.88 + 20i along b and 0.33 + 30i along c. Depending on the polarisation, it reflects 60% along a, 55% along b and 60% along c, a contrast of 5 points.", "The absorption of a small sphere of it in water has no strong, clear peak between 0.5 and 5 eV, but rises to 122 μm² per μm³ by 5 eV. The sphere's plasmon needs ε₁ near −3.5 and a small ε₂.", "From 1.57 eV to 1.96 eV, ε₁ is negative for one polarisation and positive for another, and that is the widest of several such stretches. But to count as hyperbolic it has to be larger in size than ε₂ in both, and no such range is 0.05 eV wide. Within that stretch it comes nearest at 1.80 eV, where ε is 1.5 + 30i along a, −3.2 + 23i along b and 5.5 + 27i along c."]}, "run_times": {"this_property": ["r²SCAN single point with independent-particle optics (10 atoms, 6×6×6 k-mesh, 165 bands, k·p interpolation between the k-points): 2.5 min on 4 vCPUs (Intel Xeon)."]}}